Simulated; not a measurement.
{"formula": "Er", "space_group": "P6_3/mmc", "property": "the elastic constants, and the bulk, shear and Young's moduli", "method": {"name": "small strains, starting from the crystal as relaxed in PBE+D3", "program": "our DFT code", "run_in": "PBE+D3", "as_run": ["Our DFT code strained the relaxed crystal, in PBE+D3."], "in_general": "The cell is strained slightly along each independent direction, its atoms are relaxed, and the elastic constants are read from the stresses, in the ground state's own method and magnetic order. The moduli are Hill's means for a dense polycrystal at 0 K. They say how a perfect crystal gives at first, and nothing of when it yields or breaks. Our DFT code, VASP or ABINIT gives the forces and stresses, and our own scripts fit the constants to them. Outside our DFT code they also relax the atoms, and they correct VASP's stress for its cutoff.", "caveats": ["Our PAW files hold the 4f electrons of Er in the core, as those of a trivalent ion, so its 4f moments and levels are left out unless a method treats that shell by name."]}, "notes": ["Our DFT code strained the relaxed crystal, in PBE+D3."], "values": {"bulk_modulus_in_GPa": 46, "shear_modulus_in_GPa": 31, "Young's_modulus_in_GPa": 77}, "structure": {"cell": {"a": 3.534, "c": 5.483}, "sites": [["Er", "2c", "1/3", "2/3", 0.25]], "relaxed_in": "PBE+D3", "starting_structure": "a measured one from the Crystallography Open Database"}, "notes_on_the_results": {"notes": ["Elastic constants in GPa (atoms relaxed under strains of about 2%, x along a and y in the plane of a and b): C₁₁ = 87.3, C₁₂ = 25.5, C₁₃ = 23.8, C₃₃ = 94.3, C₄₄ = 30.2.", "A polycrystal, by Hill's mean: bulk modulus 46.1 GPa, shear modulus 31.3 GPa, Young's modulus 76.5 GPa, Poisson's ratio 0.22."]}, "run_times": {"this_calculation": ["Our DFT code, PBE+D3 relaxation in a fixed cell for the elastic constants, 2 runs (2 atoms, 7,935 k-points, 1 step): 3 s each on 4 vCPUs (AMD EPYC).", "Our DFT code, PBE+D3 relaxation in a fixed cell for the elastic constants, 2 runs (2 atoms, 7,935 k-points, 3 steps): 12 to 34 s each on 16 vCPUs.", "Together these used 13 vCPU-minutes."]}}